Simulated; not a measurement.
{"formula": "Na3LaS3", "space_group": "R-3", "property": "spin–orbit splittings at the band edges", "method": {"name": "r²SCAN with spin–orbit coupling", "program": "dft", "known_error": "In our tests on 11 semiconductors with no atom heavier than tellurium, r²SCAN's split-off energies were typically 5% under the measured ones (in Carrier and Wei, arXiv:cond-mat/0403409), while its gaps are usually too narrow, and its spin splittings have had only one test against measurement (Sakano et al., arXiv:1205.3005)."}, "notes": ["The bands, and so the gap, were made self-consistent with spin–orbit coupling, with no atom moved.", "The crystal has an inversion, which with time reversal keeps every level twofold, so no band's spins are split.", "Coordinates of k are in the reciprocal axes of the conventional cell.", "The remaining notes are on the crystal's structure and ground state.", "The gap in r²SCAN+rVV10 is typically 20 to 30% too narrow, by our tests."], "structure": {"cell": {"a": 7.763, "c": 20.487}, "sites": [["Na", "18f", 0.0123, 0.2865, 0.1169], ["La", "6c", 0, 0, 0.3336], ["S", "18f", 0.0077, 0.3813, 0.9208]], "relaxed_in": "r²SCAN+rVV10", "starting_structure": "a calculated one from the Alexandria database"}, "values": {"r²SCAN_gap_without_the_coupling_eV": 3.62, "r²SCAN_gap_with_the_coupling_eV": 3.61, "valence_top_at": "Γ", "conduction_bottom_at": "zone-boundary point k = (0, 0.5, 1)", "valence_spin_splitting_meV": 0, "valence_spin_splitting_coefficient_α_eV_Å": 0, "conduction_spin_splitting_meV": 0, "conduction_spin_splitting_coefficient_α_eV_Å": 0}, "ground_state": {"method": "r²SCAN+rVV10", "program": "dft", "energy_above_hull_meV_per_atom": 64, "magnetic_order": "none"}, "notes_on_the_results": {"notes": ["Without the coupling, neither edge is a threefold level that lies clear of the other bands, so no split-off energy is given."]}, "run_times": {"this_property": ["r²SCAN single point, 2 runs (14 atoms): 11 s (3×3×3 k-mesh) and 25 s (5×5×5 k-mesh) on 4 vCPUs (Intel Xeon).", "r²SCAN single point with band energies, 2 runs (14 atoms, 3×3×3 k-mesh): 7 s (bands at 53 k-points) and 7 s (bands at 57 k-points) on 16 vCPUs (Intel Xeon).", "r²SCAN single point with band energies (14 atoms, 3×3×3 k-mesh, bands at 21 k-points): 14 s on 4 vCPUs (Intel Xeon).", "r²SCAN+SOC single point with band energies (14 atoms, 3×3×3 k-mesh, with a search for the band edges over many further k-points): 12 s on 16 vCPUs (Intel Xeon).", "Together these used 10 vCPU-minutes."]}}